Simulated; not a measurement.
{"formula": "Cu(C2SO4F3)2·4H2O", "space_group": "P-1", "property": "Bader charges", "method": {"name": "r²SCAN+U+rVV10 (U = 3 eV on Cu), with Bader's analysis of the density", "program": "our DFT code", "known_error": "In our tests on over 100 crystals, our DFT code's and VASP's mean charges of an element differed by 0.01 e in the median, and by about 0.3 e at most, in perchlorates, where our DFT code's match a calculation with all the electrons."}, "notes": ["Sites are numbered by element in the order of the structure's list, and are given only where an element's atoms differ by 0.05 e or more.", "A Bader charge is not an oxidation state: in a salt it's usually smaller, and in an alloy it also counts how the atoms share the space.", "Our own script averages the atoms' charges, and gives any maximum of the density on a bond between two like atoms of a non-metal or metalloid to those atoms.", "The remaining notes are on the crystal's structure and ground state.", "In our tests on ten oxides and oxychlorides of divalent Cu, the gap in r²SCAN with a U missed measured ones by 0.4 eV on average, and was from 1.0 too narrow to 0.4 too wide.", "r²SCAN+U+rVV10 can choose the wrong magnetic order, or give one to a crystal that really has none."], "caution": "The crystal's structure or ground state is in some doubt; see the notes after the results.", "values": {"mean_charges_e": {"Cu": 1.32, "H": 0.64, "C": 1.54, "S": 3.29, "O": -1.26, "F": -0.67}, "charges_of_unlike_sites_e": {"C1": 1.84, "C2": 1.24, "O1": -1.33, "O2": -1.24, "O3": -1.22, "O4": -1.23, "O5": -1.22, "O6": -1.32}, "mean_basin_volumes_Å3": {"Cu": 9.5, "H": 1.9, "C": 4.2, "S": 5.4, "O": 16.8, "F": 14.8}}, "structure": {"cell": {"a": 5.287, "b": 5.904, "c": 11.087, "alpha": 88.85, "beta": 84.55, "gamma": 88.14}, "sites": [["Cu", "1a", 0, 0, 0], ["H", "2i", 0.2196, 0.2445, 0.1706], ["H", "2i", 0.297, 0.0141, 0.231], ["H", "2i", 0.2776, 0.6708, 1.0036], ["H", "2i", 0.4232, 0.8411, 0.9063], ["C", "2i", 0.0639, 0.3796, 0.8376], ["C", "2i", 0.2101, 0.4528, 0.7161], ["S", "2i", 0.204, 0.2069, 0.6137], ["O", "2i", 0.0548, 0.8506, 0.3895], ["O", "2i", 0.1468, 0.5299, 0.1345], ["O", "2i", 0.1772, 0.2197, 0.8893], ["O", "2i", 0.2565, 0.7767, 0.9355], ["O", "2i", 0.2854, 0.0899, 0.1534], ["O", "2i", 0.3989, 0.0445, 0.6354], ["F", "2i", 0.0971, 0.6302, 0.6641], ["F", "2i", 0.288, 0.3335, 0.4917], ["F", "2i", 0.4536, 0.4961, 0.7256]], "relaxed_in": "r²SCAN+U+rVV10 (U = 3 eV on Cu)", "starting_structure": "a measured one from the Crystallography Open Database"}, "ground_state": {"method": "r²SCAN+U+rVV10", "program": "our DFT code", "energy_above_hull_meV_per_atom": 184, "magnetic_order": "ferromagnetic", "kind_of_order_is_decided_in_this_method": false}, "notes_on_the_results": {"notes": ["The remaining notes are on the crystal's structure and ground state.", "Its volume ends 10% smaller and its cell's b ends 6% shorter than in the measured structure from which it began. The calculation leaves out thermal and zero-point expansion.", "The magnetic order is undecided, since the lowest states are too close to rank with confidence.", "The gap depends on the order: in r²SCAN+U+rVV10 and on the same k-points, another state, with opposed spins and no net moment, has a gap that is 0.07 eV wider."]}, "run_times": {"this_property": ["Our DFT code, r²SCAN+U+rVV10 single point with Bader charges (33 atoms, 128 k-points, spin-polarised): 3.1 min on 16 vCPUs (Intel Xeon)."]}}